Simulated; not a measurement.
{"formula": "LuNi4Cd", "space_group": "F-43m", "property": "surface energy and work function", "of": {"face": "(1 0 0)", "termination": "half a plane of Cd, with 2 Ni at 0.87 Å beneath it as cut"}, "method": {"name": "r²SCAN on a slab", "program": "dft", "known_error": "In our r²SCAN tests, work functions were 0.2 eV too low on average and up to 0.7 (37 faces of 16 crystals), and five elements' mean surface energies within 21% of measurement; compounds' are untested."}, "notes": ["The slab has no spin, so any moment that Ni would take up at the face is left out.", "The surface stress is rough: in our test on one face of a metal, it went from 0.8 to 1.9 N/m with the mesh and the thickness.", "The cut leaves half of one plane on each side, and a face that ends in a whole plane can have very different values.", "The cut breaks 25.2 Ni–Cd (2.86 Å), 16.8 Lu–Ni (2.86 Å), 16.8 Ni–Ni (2.46 Å) and 8.4 Lu–Cd (2.99 Å) bonds per nm², for the two new faces together.", "The slab is bare and stoichiometric. A learned potential (PET-OMat) chose its cut and starting positions, from which r²SCAN relaxed it. A reconstruction may have been missed, and no other thickness was tried."], "caution": "The crystal's structure or ground state is in some doubt; see the notes after the results.", "structure": {"cell": {"a": 6.901}, "sites": [["Lu", "4a", 0, 0, 0], ["Ni", "16e", 0.6242, 0.6242, 0.6242], ["Cd", "4c", 0.25, 0.25, 0.25]], "relaxed_in": "r²SCAN", "starting_structure": "a calculated one from the Materials Project", "slab": {"atoms": 36, "thickness_A": 10.4, "surface_cell": {"a": 6.9, "b": 6.9, "gamma": 90.0}}}, "values": {"surface_energy_J_per_m2": 2.0, "work_function_eV": 4.38, "tensile_surface_stress_averaged_over_directions_N_per_m": 1.5, "outer_atoms_move_out_from_slab_middle_A": {"Cd": -0.06}}, "ground_state": {"method": "r²SCAN", "program": "dft", "energy_above_hull_meV_per_atom": 0, "magnetic_order": "none", "kind_of_order_is_decided_in_this_method": false}, "notes_on_the_results": {"notes": ["Another cut of this face gives 2.06 J/m², as the mean of its two sides.", "Another cut of this face gives 2.02 J/m².", "The remaining notes are on the crystal's structure and ground state.", "A rougher run with a net moment of 1 μB held in the primitive cell lay 6.2 meV per atom lower, so a state with moments probably lies lower."]}, "run_times": {"this_property": ["The learned potential PET-OMat, first guess at the structure, which DFT may not use (6 atoms): 13 s on 4 vCPUs (AMD EPYC).", "The learned potential PET-OMat, screening and relaxations of candidate slabs, 3 runs (at most 96 atoms): from 29 s (1 face) to 3.2 min (7 faces) on 16 vCPUs, summing to 4.2 min.", "r²SCAN relaxation in a fixed cell, 8 runs (cell with vacuum, 4 steps): from 17 s (18 atoms, 64 k-points) to 2.6 min (60 atoms, 24 k-points) on 16 vCPUs, summing to 11 min.", "r²SCAN single point, 11 runs: from 21 s (18 atoms, 144 k-points, cell with vacuum) to 4.3 min (60 atoms, 48 k-points, cell with vacuum) on 16 vCPUs, summing to 19 min.", "r²SCAN single point, 3 runs (6 atoms): from 70 s (2,448 k-points) to 2.1 min (2,592 k-points) on 4 vCPUs (AMD EPYC), summing to 4.7 min.", "Together these used 9.5 vCPU-hours.", "These runs were for 8 cuts of its faces together."]}}